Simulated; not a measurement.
{"formula": "U4CoGa12", "space_group": "Im-3m", "property": "electric field gradients and quadrupole couplings", "method": {"name": "r²SCAN", "program": "dft", "known_error": "In our tests on 74 crystals, none a known magnet or with a U, 83 quadrupole couplings lay typically 10% from the measured ones, but small ones can be far off, and in four salts with nearly degenerate d orbitals Fe's Mössbauer splittings were mostly 1.6 to 3 times too large."}, "notes": ["The gradients are for atoms at rest. Vzz is the tensor's principal value of largest size. A coupling is the size of eQVzz/h, for the isotope's tabulated quadrupole moment Q (Stone, IAEA, INDC(NDS)-0833, 2021). A site's number counts its element's sites in the structure's order.", "Spin–orbit coupling is left out, which can move the gradients at and beside U. In our tests it moved some heavy elements' by next to nothing, and Bi's in Bi₂Se₃ by over half.", "The gradients are those of the magnetic state, whose order, uneven filling of the orbitals or slight distortion can give a site a gradient or an asymmetry that the structure's symmetry forbids. Where it makes a site's atoms differ, the largest is given. An NQR line leaves out the hyperfine field of that order, which would split it.", "The remaining notes are on the crystal's structure and ground state.", "A partly filled 5f shell has several states in r²SCAN, and a calculation can end in one that is up to 0.1 eV per atom above the lowest, with another gap and another ranking of the magnetic orders. In our tests, r²SCAN's volumes for metals with moments on uranium ran from 4% too small to 7% too large.", "DFT can miss strong correlation in the 5f bands of uranium, so the real states at the Fermi level may be quite different.", "r²SCAN can give a metal moments that are too large, or that the real one lacks, and can choose the wrong order."], "caution": "Some of these results are doubtful; see the notes after them.", "values": {"sites": {"U": {"Vzz_1e21_V_per_m2": null}, "Co": {"Vzz_1e21_V_per_m2": 0.0}, "Ga1": {"Vzz_1e21_V_per_m2": 8.35, "asymmetry": 0.0, "Vzz_axis": "along ⟨100⟩", "isotope": "69Ga", "quadrupole_coupling_size_MHz": 34.5, "highest_NQR_line_MHz": 17.3}, "Ga2": {"Vzz_1e21_V_per_m2": 0.65, "asymmetry": 0.0, "Vzz_axis": "along ⟨100⟩ (towards a neighbouring Co)", "isotope": "69Ga", "quadrupole_coupling_size_MHz": 2.67, "highest_NQR_line_MHz": 1.34}}}, "structure": {"cell": {"a": 8.551}, "sites": [["U", "8c", 0.25, 0.25, 0.25], ["Co", "2a", 0, 0, 0], ["Ga", "12d", 0.25, 0, 0.5], ["Ga", "12e", 0.2816, 0, 0]], "relaxed_in": "r²SCAN", "starting_structure": "a calculated one from the Materials Project"}, "ground_state": {"method": "r²SCAN", "program": "dft", "energy_above_hull_meV_per_atom": 0, "magnetic_order": "antiferromagnetic"}, "notes_on_the_results": {"notes": ["In 10²¹ V/m², Vzz comes out as +8.08 (asymmetry 0.00) at U. That isn't given as a value, since the f shell may be partly filled, and this calculation can't be relied on for which of its orbitals are filled.", "At Ga2, a coarser mesh of k-points changes the gradient by 6%.", "By Löwdin's projections, Ga1's p orbital along the axis of Vzz holds 0.56 electrons, and the two across it 0.70 each on average; Ga2's p orbital along the axis of Vzz holds 0.66 electrons, and the two across it 0.67 each on average. These counts move charge from anions to cations, so they compare only between sites with like neighbours, and to about 0.03 electron. In our tests an imbalance of under 0.2 electron followed the gradient poorly.", "The remaining notes are on the crystal's structure and ground state.", "The ground state's moments on uranium are the spins alone, without the orbital moments that spin–orbit coupling brings. The real moments on uranium, and their order, may be quite different, and in many such metals they vanish."]}, "run_times": {"this_property": ["r²SCAN single point with electric field gradients, 2 runs (34 atoms, spin-polarised): 59 s (5×5×5 k-mesh) and 98 s (256 k-points) on 16 vCPUs (AMD EPYC).", "r²SCAN single point (34 atoms, 500 k-points, spin-polarised): 2.9 min on 16 vCPUs (AMD EPYC).", "Together these used 89 vCPU-minutes."]}}